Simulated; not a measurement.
{"formula": "CoMnAlO4", "space_group": "P4_122", "property": "a calculation that gave no result", "of": {"calculation": "magnetocrystalline anisotropy", "settings": {"functional": "r2SCAN", "self-consistent": false}}, "method": {"name": "magnetocrystalline anisotropy, for the crystal as relaxed in r²SCAN+U (U = 2.3 eV on Co and 1.7 eV on Mn)", "program": "dft"}, "notes": ["The remaining notes are on the crystal's structure and ground state.", "In our tests on oxides, the gap in r²SCAN with a U missed measured ones by 0.5 eV on average, and was about as often too wide as too narrow.", "r²SCAN+U can choose the wrong magnetic order, or give one to a crystal that really has none."], "structure": {"cell": {"a": 5.731, "c": 8.635}, "sites": [["Co", "4c", 0.2484, 0.2484, 0.375], ["Mn", "4a", 0, 0.2575, 0], ["Al", "4b", 0.5, 0.2561, 0], ["O", "8d", 0.0379, 0.2567, 0.749], ["O", "8d", 0.2587, 0.4819, 0.9788]], "relaxed_in": "r²SCAN+U (U = 2.3 eV on Co and 1.7 eV on Mn)", "starting_structure": "a calculated one from the Open Quantum Materials Database"}, "ground_state": {"method": "r²SCAN+U", "program": "dft", "energy_above_hull_meV_per_atom": 16, "magnetic_order": "ferrimagnetic"}, "notes_on_the_results": {"notes": ["The anisotropy is not settled, since the spins' response to spin–orbit coupling comes out unstable. An unstable response may be the method's fault, or the calculated collinear order may be no minimum."]}, "run_times": {"this_calculation": ["r²SCAN single point with force-theorem magnetic anisotropy, stopped by an error, 3 runs (28 atoms, 64 k-points, spin-polarised): 71 s to 2.1 min each on 16 vCPUs (AMD EPYC), summing to 4.6 min."]}}